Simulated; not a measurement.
{"formula": "BiGa2BO6", "space_group": "C2/c", "property": "band gap", "method": {"name": "HSE06, without phonons or spin–orbit coupling, but for the values that name the coupling", "program": "dft", "known_error": "In our tests on 56 compounds of Tl, Pb or Bi, HSE06 without spin–orbit coupling missed the measured gap by 0.5 eV on average, and was usually too wide."}, "notes": ["HSE06's band edges were sought on its k-mesh, at points where the ground state's bands lie at or near their edges, and where its own levels pointed to a narrower gap. So a place that symmetry doesn't fix is usually taken from those bands, and is only rough.", "The change that spin–orbit coupling makes to the gap is from HSE06 made self-consistent with it.", "In our tests on 16 gaps under 4 eV, HSE06 with the coupling was 0.2 eV narrower than measured on average, and it can be 1 eV narrower in an ionic crystal.", "Coordinates of k are in the reciprocal axes of the conventional cell."], "structure": {"cell": {"a": 10.525, "b": 8.685, "c": 6.043, "beta": 118.98}, "sites": [["Bi", "4e", 0, 0.1874, 0.25], ["Ga", "8f", 0.2026, 0.4325, 0.1399], ["B", "4e", 0, 0.8187, 0.25], ["O", "8f", 0.0853, 0.2694, 0.9799], ["O", "8f", 0.0987, 0.0841, 0.6978], ["O", "8f", 0.1662, 0.4106, 0.4136]], "relaxed_in": "r²SCAN", "starting_structure": "a calculated one from the Alexandria database"}, "values": {"band_gap_eV": 4.36, "gap_type": "indirect, but nearly direct", "valence_top_at": "zone-boundary point k = (1, 0, 0)", "conduction_bottom_at": "near k = (0.67, 0, 0.02)", "least_direct_gap_eV": 4.38, "least_direct_gap_at": "zone-boundary point k = (1, 0, 0)", "band_gap_with_spin_orbit_eV": 3.91, "gap_type_with_spin_orbit": "direct, or nearly so", "least_direct_gap_with_spin_orbit_eV": 3.91}, "ground_state": {"method": "r²SCAN", "program": "dft", "energy_above_hull_meV_per_atom": 83, "band_gap_eV": 3.59, "band_gap_with_spin_orbit_eV": 3.17, "magnetic_order": "none"}, "notes_on_the_results": {"notes": ["At their nearest, the two edges' k-points lie 0.22 Å⁻¹ apart."]}, "run_times": {"this_property": ["HSE06 single point with band energies, 2 runs (20 atoms): 14 s (18 k-points, bands at 4 k-points) and 20 s (3×3×3 k-mesh, bands at 8 k-points) on 16 vCPUs (AMD EPYC).", "HSE06+SOC single point with band energies (20 atoms, 18 k-points, bands at 4 k-points): 1.9 min on 16 vCPUs (AMD EPYC).", "Together these used 40 vCPU-minutes."]}}